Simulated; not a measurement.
{"formula": "Li2CaPaF8", "space_group": "I-4", "property": "magnetic ground state among collinear orders", "method": {"name": "r²SCAN", "program": "dft", "known_error": "On compounds of Ce, Yb and the actinides in our tests, it told rightly whether a magnet has a net moment or is an antiferromagnet in 29 of 41, and gave moments to 30 of 43 that have no magnetic order. Its competing phases and elements may have used any of our builds. Put on one zero, their energies agreed within 0.13 meV per atom in nine of ten, but about one magnetic run in fifty ended in another state."}, "notes": ["The moments are spins alone, and a site's is that within a sphere whose radius is about 0.4 of its atom's shortest bond.", "The values with spin–orbit coupling rest on a further run, with no atom moved and the spins started along c. All the others leave it out.", "Few compounds of Pa have been made, so a missing competing phase is likelier than usual.", "A partly filled 5f shell has several states in r²SCAN, and a calculation can end in one that is up to 0.1 eV per atom above the lowest, with another gap and another ranking of the magnetic orders.", "The moments on protactinium are the spins alone, without the orbital moment, which opposes the spin and is usually as large or larger. The real moments on protactinium, and their order, may be quite different, or they may vanish.", "r²SCAN puts the filled 5f levels of protactinium too high and the empty ones too low, so the real gap may be much wider than r²SCAN's, as it was by 1.5 to 2 eV in our tests of three dioxides.", "With spin–orbit coupling a gap in r²SCAN is usually too narrow, so it needn't be nearer the real one than the gap without."], "caution": "Some of these results are doubtful; see the notes after them.", "structure": {"cell": {"a": 5.229, "c": 11.032}, "sites": [["Li", "2a", 0, 0, 0], ["Li", "2c", 0, 0.5, 0.25], ["Ca", "2b", 0, 0, 0.5], ["Pa", "2d", 0, 0.5, 0.75], ["F", "8g", 0.1575, 0.276, 0.9173], ["F", "8g", 0.1609, 0.7784, 0.3267]], "relaxed_in": "r²SCAN", "starting_structure": "a calculated one, made by putting other elements into a structure from the Materials Project or the Crystallography Open Database and relaxing it with the learned potential PET-OMat"}, "values": {"magnetic_order": "ferromagnetic", "kind_of_order_is_decided_in_this_method": false, "net_moment_μB_per_formula_unit": 1.0, "magnetisation_T": 0.077, "site_moments_μB": {"Pa": 0.82}, "with_spin_orbit": {"sizes_of_spin_moments_μB": {"Pa": 0.75}, "net_spin_moment_μB_per_formula_unit": 0.93}, "without_it_on_the_same_k_points": {"sizes_of_spin_moments_μB": {"Pa": 0.82}, "net_spin_moment_μB_per_formula_unit": 1.0}}, "ground_state": {"method": "r²SCAN", "program": "dft", "energy_above_hull_meV_per_atom": 0}, "notes_on_the_results": {"notes": ["The lowest orders that were compared lie within 1 meV per magnetic atom of each other, so in this method the crystal would order only below about 10 K, if at all, unless other pairs of spins couple more strongly.", "The magnetic order is undecided, since the lowest states are too close to rank with confidence. One of them has opposed spins and no net moment, and the values are for another.", "This is the lowest state found from five collinear starts. With the full k-points, and relaxed only where that promised a gain, the best other state, in which the share of Pa–Pa pairs that are opposed is none at 5.23 Å and all at 6.64 Å, lies within 0.1 meV per Pa of it."]}}